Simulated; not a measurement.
{"formula": "KBiHg2F8", "space_group": "Pmmm", "property": "band gap", "method": {"name": "HSE06, without phonons or spin–orbit coupling, but for the values that name the coupling", "program": "dft"}, "notes": ["The change that spin–orbit coupling makes to the gap is from HSE06 made self-consistent with it.", "Coordinates of k are in the reciprocal axes of the conventional cell."], "values": {"band_gap_eV": 4.03, "gap_type": "indirect", "valence_top_at": "zone-boundary point k = (0.5, 0.5, 0)", "conduction_bottom_at": "zone-boundary point k = (0, 0.5, 0)", "least_direct_gap_eV": 4.43, "least_direct_gap_at": "zone-boundary point k = (0, 0.5, 0)", "band_gap_with_spin_orbit_eV": 3.92, "least_direct_gap_with_spin_orbit_eV": 4.33}, "structure": {"cell": {"a": 4.045, "b": 5.711, "c": 7.934}, "sites": [["K", "1a", 0, 0, 0], ["Bi", "1c", 0, 0, 0.5], ["Hg", "2t", 0.5, 0.5, 0.2373], ["F", "2o", 0.5, 0.271, 0], ["F", "2p", 0.5, 0.2366, 0.5], ["F", "4u", 0, 0.2612, 0.2769]], "relaxed_in": "r²SCAN", "starting_structure": "a calculated one from the Alexandria database"}, "ground_state": {"method": "r²SCAN", "program": "dft", "energy_above_hull_meV_per_atom": 36, "band_gap_eV": 2.98, "band_gap_with_spin_orbit_eV": 2.89, "magnetic_order": "none"}, "notes_on_the_results": {"on_the_method": {"known_error": "In our tests on ten ionic halides to which it gave 4 to 6 eV, HSE06 was 1.1 to 2.6 eV narrower than the measured band gap."}}, "run_times": {"this_property": ["HSE06 single point with band energies, 2 runs (12 atoms): 16 s (24 k-points, bands at 2 k-points) and 34 s (64 k-points, bands at 1 k-point) on 16 vCPUs (Intel Xeon).", "HSE06+SOC single point with band energies (12 atoms, 24 k-points, bands at 2 k-points): 51 s on 16 vCPUs (Intel Xeon).", "Together these used 27 vCPU-minutes."]}}